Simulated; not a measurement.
{"formula": "Li2TlSb", "space_group": "Fm-3m", "property": "relaxed structure and formation energy", "method": {"name": "r²SCAN", "program": "dft", "known_error": "On compounds other than oxides and halides in our tests, it missed measured formation enthalpies by 0.06 eV per atom and volumes by 1.6% on average. Its competing phases and elements may have used any of our builds. Put on one zero, their energies agreed within 0.13 meV per atom in nine of ten, but about one magnetic run in fifty ended in another state."}, "notes": ["A learned potential took the relaxation's first steps, and DFT finished it. No distortion of lower symmetry was looked for, except any that an order of spins or orbitals brings, so the crystal may be unstable against one.", "The values with spin–orbit coupling rest on a further run, with no atom moved. All the others leave it out.", "The hull is built from a list of measured and predicted phases of these elements, in the same method. Most of those were relaxed by a learned potential and then loosely by DFT, which in a few left the potential's cell as it was.", "Without spin–orbit coupling, which lowers free atoms of Tl, Pb, Bi and Po, the cohesive energy is too high.", "The formation energy is relative to bcc Li, hcp Tl and rhombohedral Sb.", "Our list of phases has no other structure of this formula, so none was compared.", "The relaxed crystal is itself among the listed phases, one from the Materials Project.", "Its two gaps alone don't show whether spin–orbit coupling has inverted the bands.", "With spin–orbit coupling a gap in r²SCAN is usually too narrow, unless the bands are inverted, so it needn't be nearer the real one than the gap without."], "caution": "Some of these results are doubtful; see the notes after them.", "values": {"formation_energy_eV_per_atom": -0.473, "energy_above_hull_meV_per_atom": 39, "cohesive_energy_eV_per_atom": 2.42, "band_gap_eV": 0.53, "gap_is_direct": true, "least_direct_gap_eV": 0.53, "density_g_per_cm3": 6.45, "volume_Å3_per_atom": 21.87, "magnetic_order": "none", "formation_energy_with_spin_orbit_eV_per_atom": -0.466, "band_gap_with_spin_orbit_eV": 0.13, "least_direct_gap_with_spin_orbit_eV": 0.13, "dimensions_of_bonding": 3, "is_polar": false, "nearest_neighbours_Å": {"Li–Sb": 3.05, "Li–Tl": 3.05}, "neighbours": {"Li": "4 Sb at 3.05 Å and 4 Tl at 3.05 Å", "Tl": "8 Li at 3.05 Å and 6 Sb at 3.52 Å", "Sb": "8 Li at 3.05 Å and 6 Tl at 3.52 Å"}, "shortest_distances_of_other_pairs_Å": {"Li–Li": 3.52}, "lowest_mixture_of_other_formulas": [{"formula": "Li3Sb", "space_group": "P6_3/mmc", "share_of_atoms": 0.667, "formation_energy_eV_per_atom": -0.742, "structure_is_from": "the Materials Project"}, {"formula": "Tl3Sb", "space_group": "P6_3/m", "share_of_atoms": 0.333, "formation_energy_eV_per_atom": -0.049, "structure_is_from": "our own calculations"}], "energy_above_that_mixture_meV_per_atom": 39}, "structure": {"cell": {"a": 7.047}, "sites": [["Li", "8c", 0.25, 0.25, 0.25], ["Tl", "4a", 0, 0, 0], ["Sb", "4b", 0.5, 0.5, 0.5]], "relaxed_in": "r²SCAN", "before_relaxation": {"source": "a calculated one from the Alexandria database", "space_group": "Fm-3m", "cell": {"a": 7.06}, "sites": [["Li", "8c", 0.25, 0.25, 0.25], ["Tl", "4a", 0, 0, 0], ["Sb", "4b", 0.5, 0.5, 0.5]]}}, "notes_on_the_results": {"notes": ["With a gap as narrow as this crystal's, r²SCAN can put the wrong valley lowest, as it does in Ge.", "No moments survive from a start with parallel spins.", "The band gap is direct, at L.", "Without spin–orbit coupling, a narrow gap in r²SCAN of a compound of Sb, Te, Hg or Tl can be too wide as well as too narrow."]}, "run_times": {"relaxation_and_ground_state": ["The learned potential PET-MAD, first guess at the structure, which DFT may not use (4 atoms): 15 s on 4 vCPUs (Intel Xeon).", "r²SCAN single point, 3 runs (4 atoms): from 4 s (4×4×4 k-mesh) to 5 s (432 k-points) on 4 vCPUs (Intel Xeon), summing to 14 s.", "r²SCAN relaxation (4 atoms, 5×5×5 k-mesh, 4 steps): 6 s on 4 vCPUs (Intel Xeon).", "r²SCAN single point with band energies, 2 runs (4 atoms, 5×5×5 k-mesh): 4 s (bands at 48 k-points) and 5 s (bands at 13 k-points) on 4 vCPUs (Intel Xeon).", "r²SCAN+SOC single point with band energies, 2 runs (4 atoms, 4×4×4 k-mesh): 5 s (bands at 7 k-points) and 6 s (with a search for the band edges over many further k-points) on 4 vCPUs (Intel Xeon).", "Together these used 3.7 vCPU-minutes."]}}